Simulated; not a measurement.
{"formula": "GeP", "space_group": "R-3m", "property": "band gap", "method": {"name": "HSE06, without phonons or spin–orbit coupling, but for the values that name the coupling", "program": "dft", "known_error": "In our tests on 27 semiconductors to which it gave under 1 eV, HSE06 missed the measured gap by 0.2 eV on average."}, "notes": ["The change that spin–orbit coupling makes to the gap is from HSE06 made self-consistent with it.", "Coordinates of k are in the reciprocal axes of the conventional cell."], "caution": "The crystal's structure or ground state is in some doubt; see the notes after the results.", "values": {"band_gap_eV": 0.25, "gap_type": "indirect", "valence_top_at": "zone-boundary point k = (0, 0, 1.5)", "conduction_bottom_at": "zone-boundary point k = (0.5, 0, 0.5)", "least_direct_gap_eV": 1.52, "least_direct_gap_at": "zone-boundary point k = (0, 0, 1.5)", "band_gap_with_spin_orbit_eV": 0.25, "least_direct_gap_with_spin_orbit_eV": 1.52}, "measured": ["Measured on GeP (C2/m): band gap 0.9 eV."], "structure": {"cell": {"a": 3.626, "c": 23.023}, "sites": [["Ge", "6c", 0, 0, 0.0531], ["P", "6c", 0, 0, 0.2349]], "relaxed_in": "r²SCAN+rVV10", "starting_structure": "a calculated one from the Alexandria database"}, "ground_state": {"method": "r²SCAN+rVV10", "program": "dft", "energy_above_hull_meV_per_atom": 18, "band_gap_eV": 0.0, "magnetic_order": "none"}, "notes_on_the_results": {"notes": ["The remaining notes are on the crystal's structure and ground state.", "The crystal lies 18 meV per atom above another structure of this formula, a measured one (COD 1562070) in space group C2/m.", "The ground state's bands, in r²SCAN+rVV10, touch or overlap only slightly, and that functional can close a real gap."]}, "run_times": {"this_property": ["HSE06 single point (4 atoms, 256 k-points): 9 s on 16 vCPUs (AMD EPYC).", "r²SCAN+SOC single point with band energies (4 atoms, 432 k-points, with a search for the band edges over many further k-points): 5 s on 16 vCPUs (AMD EPYC).", "HSE06+SOC single point (4 atoms, 256 k-points): 1.7 min on 16 vCPUs (Intel Xeon).", "r²SCAN single point, 3 runs (4 atoms): from 5 s (100 k-points) to 10 s (2,700 k-points) on 4 vCPUs (Intel Xeon), summing to 20 s.", "r²SCAN single point with band energies, 2 runs (4 atoms, 578 k-points): 7 s (bands at 8 k-points) and 14 s (bands at 269 k-points) on 4 vCPUs (Intel Xeon).", "r²SCAN single point with band energies (4 atoms, 578 k-points, bands at 1,032 k-points): 9 s on 16 vCPUs (AMD EPYC).", "Together these used 36 vCPU-minutes."]}}